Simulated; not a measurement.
{"formula": "BaSrIn6", "space_group": "Pmm2", "property": "Bader charges", "method": {"name": "r²SCAN, with Bader's analysis of the density", "program": "our DFT code", "known_error": "In our tests on over 100 crystals, our DFT code's and VASP's mean charges of an element differed by 0.01 e in the median, and by about 0.3 e at most, in perchlorates, where our DFT code's match a calculation with all the electrons."}, "notes": ["Sites are numbered by element in the order of the structure's list, and are given only where an element's atoms differ by 0.05 e or more.", "A Bader charge is not an oxidation state: in a salt it's usually smaller, and in an alloy it also counts how the atoms share the space.", "Our own script averages the atoms' charges, and gives any maximum of the density on a bond between two like atoms of a non-metal or metalloid to those atoms.", "Electrons between the atoms, as in an electride, count as an atom's unless the density has a maximum there."], "values": {"mean_charges_e": {"Ba": 1.16, "Sr": 1.35, "In": -0.42}, "charges_of_unlike_sites_e": {"In1": -0.51, "In2": -0.51, "In3": -0.39, "In4": -0.36}, "mean_basin_volumes_Å3": {"Ba": 29.5, "Sr": 22.6, "In": 31.9}}, "structure": {"cell": {"a": 4.911, "b": 6.72, "c": 7.374}, "sites": [["Ba", "1a", 0, 0, 0], ["Sr", "1d", 0.5, 0.5, 0.1805], ["In", "1b", 0, 0.5, 0.8288], ["In", "1c", 0.5, 0, 0.3511], ["In", "2g", 0, 0.268, 0.4566], ["In", "2h", 0.5, 0.2362, 0.7219]], "relaxed_in": "r²SCAN", "starting_structure": "a calculated one from the Alexandria database"}, "ground_state": {"method": "r²SCAN", "program": "our DFT code", "energy_above_hull_meV_per_atom": 96, "magnetic_order": "none"}, "run_times": {"this_property": ["Our DFT code, r²SCAN single point with Bader charges (8 atoms, 350 k-points): 47 s on 4 vCPUs (Intel Xeon)."]}}